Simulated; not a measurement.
{"formula": "YSc2Sb", "space_group": "Cmcm", "property": "a calculation that gave no result", "of": {"calculation": "magnetocrystalline anisotropy", "settings": {"functional": "r2SCAN", "self-consistent": false}}, "method": {"name": "magnetocrystalline anisotropy, for the crystal as relaxed in r²SCAN+rVV10", "program": "dft"}, "notes": ["The remaining notes are on the crystal's structure and ground state.", "r²SCAN+rVV10 can give a metal moments that are too large, or that the real one lacks, and can choose the wrong order."], "structure": {"cell": {"a": 4.312, "b": 21.345, "c": 4.407}, "sites": [["Y", "4c", 0, 0.1934, 0.25], ["Sc", "4c", 0, 0.5577, 0.25], ["Sc", "4c", 0, 0.9445, 0.25], ["Sb", "4c", 0, 0.3406, 0.25]], "relaxed_in": "r²SCAN+rVV10", "starting_structure": "a calculated one from the Alexandria database"}, "ground_state": {"method": "r²SCAN+rVV10", "program": "dft", "energy_above_hull_meV_per_atom": 16, "magnetic_order": "antiferromagnetic"}, "notes_on_the_results": {"notes": ["The anisotropy is not settled, since the spins' response to spin–orbit coupling could not be solved."]}, "run_times": {"this_calculation": ["r²SCAN single point with force-theorem magnetic anisotropy, stopped by an error (16 atoms, 108 k-points, spin-polarised): 1.7 min on 16 vCPUs (AMD EPYC)."]}}